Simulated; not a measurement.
{"formula": "LiCoO2", "space_group": "R-3m", "property": "Seebeck coefficient against doping and temperature", "of": {"carriers": "electrons"}, "method": {"name": "Boltzmann equation at a constant relaxation time, on HSE06's bands with spin–orbit coupling, as our own script fitted them to its levels and r²SCAN's", "program": "The DFT code and BoltzTraP2 26.3.1", "known_error": "In our only tests with gaps over 1 eV in r²SCAN, on three oxides and TiCoSb, whose gaps reach 2.2 eV, it fell short of all 14 measured coefficients, typically by a third."}, "notes": ["BoltzTraP2 interpolated the bands from 313 k-points that symmetry leaves distinct, and misses further points near the edges by about 1 meV.", "Each mass is that of one parabolic band with as many electrons and the same conductivity or Seebeck coefficient.", "The values without an axis are for grains of all orientations side by side.", "While one sign of carrier conducts, the coefficient depends on how the relaxation time changes with energy, and not on its length. The second set of values has scattering in proportion to the density of states, which in doped crystals missed measurements by more, nearly always falling short, and sometimes had the wrong sign.", "Doping only moves the Fermi level in the static crystal's bands, which is crude at 10²¹ per cm³. Phonon drag and polarons are left out, and whether the crystal can be so doped or so heated isn't calculated.", "The remaining notes are on the crystal's structure and ground state.", "In a compound of low-spin Fe, Co or Ni without moments, the gap in r²SCAN+U can be too wide as well as too narrow."], "caution": "Some of these results are doubtful; see the notes after them.", "values": {"net_doping_per_cm3": [1e+18, 1e+19, 1e+20, 1e+21], "seebeck_coefficient_microvolt_per_K": {"300 K": [-721, -522, -326, -146], "600 K": [-815, -617, -419, -228], "900 K": [-872, -674, -476, -282]}, "seebeck_coefficient_with_scattering_by_density_of_states_microvolt_per_K": {"300 K": [-664, -466, -271, -98], "600 K": [-751, -553, -355, -165], "900 K": [-804, -606, -408, -213]}, "seebeck_coefficient_by_axis_microvolt_per_K": {"a": {"300 K": [-721, -522, -326, -146], "600 K": [-816, -618, -420, -230], "900 K": [-875, -676, -478, -284]}, "c": {"300 K": [-720, -522, -326, -146], "600 K": [-811, -612, -415, -223], "900 K": [-862, -664, -466, -270]}}, "conductivity_over_relaxation_time_1e18_per_ohm_m_s": {"300 K": [0.017, 0.17, 1.6, 16], "600 K": [0.014, 0.14, 1.4, 14], "900 K": [0.012, 0.12, 1.2, 11]}, "conductivity_over_relaxation_time_by_axis_1e18_per_ohm_m_s": {"a": {"300 K": [0.02, 0.2, 2.0, 19], "600 K": [0.017, 0.17, 1.7, 16], "900 K": [0.014, 0.14, 1.4, 14]}, "c": {"300 K": [0.0099, 0.099, 0.98, 9.4], "600 K": [0.0084, 0.084, 0.83, 8.0], "900 K": [0.0066, 0.066, 0.66, 6.3]}}, "fermi_level_above_the_conduction_band_bottom_eV": {"300 K": [-0.15, -0.09, -0.03, 0.05], "600 K": [-0.36, -0.25, -0.12, 0.01], "900 K": [-0.6, -0.43, -0.25, -0.06]}, "conductivity_mass_in_electron_masses": {"300 K": [1.7, 1.7, 1.7, 1.8], "600 K": [2.0, 2.0, 2.0, 2.1], "900 K": [2.4, 2.4, 2.4, 2.5]}, "seebeck_mass_in_electron_masses": {"300 K": [5.8, 5.8, 5.8, 5.9], "600 K": [6.0, 6.0, 6.0, 6.1], "900 K": [6.3, 6.3, 6.3, 6.3]}, "highest_power_factor_over_relaxation_time_1e10_W_per_m_K2_s": {"300 K": 34, "600 K": 71, "900 K": 89}, "doping_at_that_power_factor_per_cm3": {"300 K": 1e+21, "600 K": 1e+21, "900 K": 1e+21}, "seebeck_coefficient_at_that_power_factor_microvolt_per_K": {"300 K": -146, "600 K": -228, "900 K": -282}, "gap_of_these_bands_eV": 4.23}, "structure": {"cell": {"a": 2.807, "c": 14.002}, "sites": [["Li", "3a", 0, 0, 0], ["Co", "3b", 0, 0, 0.5], ["O", "6c", 0, 0, 0.2398]], "relaxed_in": "r²SCAN+U (U = 2.3 eV on Co)", "starting_structure": "a measured one from the Crystallography Open Database"}, "ground_state": {"method": "r²SCAN+U", "program": "dft", "energy_above_hull_meV_per_atom": 0, "magnetic_order": "none"}, "notes_on_the_results": {"notes": ["The bands are r²SCAN's, corrected by a fit to HSE06's own levels at 96 k-points. Near the edges the fit misses a point that is left out of it by about 11 meV, on average.", "The bands have a gap of 4.23 eV, against a gap of 1.91 eV in r²SCAN with spin–orbit coupling.", "Within 0.3 eV of their bottom, the conduction bands have minima at a point near k = (0.26, 0, 1.12) (6 valleys) and at a point near k = (0.23, 0.23, 0) (6 valleys, 0.28 eV higher). Here k is in the reciprocal axes of the conventional cell. Valleys with a barrier of under 15 meV between them count as one.", "The highest power factor is sought among the dopings of 10¹⁷ to 10²¹ per cm³ that give the coefficient the carriers' own sign, and leave the Fermi level within 0.5 eV of the gap. At 300, 600 and 900 K it is still rising at one of those limits."]}, "run_times": {"this_property": ["r²SCAN single point, 2 runs (4 atoms): 6 s (256 k-points) and 7 s (1,323 k-points) on 4 vCPUs (AMD EPYC).", "r²SCAN single point with band energies, 2 runs (4 atoms, 256 k-points): 5 s (bands at 182 k-points) and 5 s (bands at 25 k-points) on 4 vCPUs (AMD EPYC).", "r²SCAN+SOC single point with band energies, 4 runs (4 atoms, 256 k-points): from 6 s (bands at 28 k-points) to 11 s (bands at 188 k-points) on 4 vCPUs, summing to 32 s.", "Gaussian-process model of a hybrid's correction to the bands, 4 runs: 1 to 2 s each on 4 vCPUs (AMD EPYC), summing to 6 s.", "HSE06+SOC single point with band energies, 3 runs (4 atoms, 196 k-points, light settings): from 16 s (bands at 28 k-points) to 19 s (bands at 20 k-points) on 16 vCPUs (AMD EPYC), summing to 53 s.", "BoltzTraP2, band interpolation and Boltzmann transport (4 atoms, 5 bands, 313 irreducible k-points): 8 s on 4 vCPUs (AMD EPYC).", "BoltzTraP2, band interpolation and search for valleys (4 atoms, 5 bands, 313 irreducible k-points): 3 s on 4 vCPUs (AMD EPYC).", "Together these used 19 vCPU-minutes."]}}